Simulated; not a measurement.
{"material": "amorphous SiO₂/largely crystalline HfO₂ with an oxide layer of 75% Tc and 25% B", "family": "dipole layers between amorphous silica and largely crystalline hafnia", "design": {"dopant": "B", "codopant": "Tc", "share": 75}, "added_cations_1e14_per_cm2": {"B": 1.81, "Tc": 5.44}, "method": "Learned potentials made this structure. NEP89 quenched the two films, and PET-MAD relaxed them, and then, with every mass set to 25 u, melted the middle of the stack at 5000 K, held it at 3200 K for 4.5 ps, cooled it to 1400 K in 9 ps and then to 100 K, and relaxed it. r²SCAN at 500 eV (PAW, Γ point, dipole correction) then relaxed it for up to 12 steps, towards 0.12 eV/Å. Atoms tagged 0 stayed where the potentials put them, and those tagged 2 moved as one body. The undoped stacks' and crystalline oxides' values were calculated beforehand in the DFT code, with the same PAW files. A threshold shift is the vacuum step of a blank, which is the same stack with a layer of HfO₂, less this stack's. In trials with Tc alone, no chain of bonds joined the silica to the hafnia in 8 of 11 cells. The shift of such a cell is that of two separate faces with the oxide between them, and not of a bonded gate stack.", "check_against_measurements": "This method missed its check: for six elements, differences between mean shifts were 0.32 V off, where 0.25 was allowed and predicting no change gives 0.44. That supports a large change's direction, and not its size. The other quantities are unchecked. No measured shift was compared for B. No measured shift was compared for Tc.", "limits": "There is no silicon channel, gate metal or fixed charge, and the layer was put at the interface by hand. The potentials have no explicit long-range electrostatics. PET-MAD's energies favour large dipoles more than r²SCAN's do, so it probably exaggerates differences between layers. The slab's free faces can set its gap. The melt's height is fixed by an assumed volume for each oxide, which the added thickness mostly repeats.", "note": "This is one small glass. Its step scatters from glass to glass by 0.6 to 1.2 V, depending on the layer, so only the mean of many is a prediction. A state's shares are as the DFT code divides it among the atoms, and another division would give other shares.", "zero_of_the_shifts": "The blank only adds HfO₂ to HfO₂, which should shift nothing, yet its vacuum step lies 0.26 ± 0.05 V from that of the stack with no layer, for an unknown cause. So the zero of these shifts is unsure by about that much, and those from the blank were mostly more negative than the measured ones.", "r2SCAN": {"vacuum_step_hafnia_less_silica_eV": -1.488, "slab_gap_eV": 0.723, "highest_filled_state_shares": {"O": 0.86, "Si": 0.05, "Hf": 0.0, "B": 0.0, "Tc": 0.09}, "lowest_empty_state_shares": {"O": 0.5, "Si": 0.01, "Hf": 0.01, "B": 0.0, "Tc": 0.48}, "threshold_shift_V": 0.512, "largest_force_left_eV_per_angstrom": 2.164, "dopants": {"B": {"effective_coordination_number": 2.47, "oxygen_bond_angstrom": 1.328, "share_of_its_oxygens_on_Si": 0.6, "share_of_its_oxygens_on_Hf": 0.0}, "Tc": {"effective_coordination_number": 3.85, "oxygen_bond_angstrom": 1.726, "share_of_its_oxygens_on_Si": 0.09, "share_of_its_oxygens_on_Hf": 0.39}}, "Si_O_Si_bridges": 45, "oxygens_on_one_Si": 6, "O_O_bonds": 0}, "structure_from_the_learned_potentials": {"cell_angstrom": [10.5, 10.5, 32.0], "elements": "O O O O O O Si O Si Si Si O O O O O Si Si Si O O O O O O Si Si Si O O O Si O O O O Si O O O O Si O O O O Si Si O O Si Si O O Si O O O O O Si Si Si Si O O O Si O O O Si O O Hf O O Hf O Hf O O O Hf O Hf O O O O Hf O Hf Hf Hf Hf O O O O O O Hf O O O Hf O Hf O O O O Hf O O Hf Hf O O O Hf O O Hf O Hf O O O Hf Hf O O O Hf Hf O O O O Hf O O O O O B O O O O B O O O Tc Tc O O O O O O Tc O Tc O O O O O O Tc Tc O", "tags": "10111001101101000101001001100010000101111001000010001111001111100101010121112212222122111221211121121122211112112222121221122112211122122111222111111111111111111111111111111111", "positions_angstrom": [[7.842, 2.486, 10.173], [5.072, 6.774, 6.724], [5.558, 6.156, 10.224], [7.539, 4.366, 11.727], [1.826, 6.549, 12.799], [7.881, 7.636, 6.386], [1.552, 8.604, 6.729], [6.638, 8.492, 11.134], [3.989, 5.862, 10.053], [4.148, 9.952, 6.562], [7.906, 9.474, 11.293], [3.294, 7.224, 10.675], [2.979, 3.093, 6.631], [3.392, 2.326, 12.441], [3.766, 5.393, 8.454], [9.77, 1.144, 8.818], [4.413, 2.364, 6.862], [4.975, 9.133, 13.751], [8.202, 1.289, 9.222], [3.69, 4.554, 10.956], [1.189, 4.68, 8.213], [5.832, 3.13, 6.554], [8.58, 4.69, 18.215], [2.469, 7.542, 7.594], [9.342, 5.638, 5.666], [0.85, 5.607, 11.928], [4.524, 1.259, 11.972], [9.357, 4.074, 6.112], [6.7, 7.83, 8.578], [0.802, 9.751, 7.593], [1.007, 6.249, 10.391], [0.252, 5.694, 9.074], [4.373, 0.968, 6.014], [9.897, 6.681, 8.073], [2.63, 5.498, 6.131], [8.086, 6.554, 10.414], [3.447, 0.871, 9.016], [8.574, 2.216, 12.703], [0.702, 9.904, 10.154], [5.904, 2.144, 11.853], [9.781, 5.605, 12.287], [7.42, 2.819, 6.834], [1.883, 1.278, 8.832], [4.296, 1.631, 19.244], [0.444, 3.66, 6.024], [4.423, 2.023, 8.451], [1.805, 4.212, 6.756], [0.62, 0.262, 8.832], [6.411, 8.608, 14.006], [3.784, 10.035, 8.154], [9.432, 7.019, 6.533], [6.34, 7.835, 7.001], [4.707, 0.098, 13.069], [9.672, 4.696, 9.862], [6.698, 7.258, 10.08], [3.829, 4.604, 13.62], [8.34, 2.939, 5.426], [7.462, 1.465, 7.768], [3.936, 8.116, 13.016], [3.956, 0.655, 10.56], [3.09, 3.888, 12.304], [8.735, 5.253, 11.074], [2.674, 7.761, 12.114], [3.541, 6.37, 7.179], [8.438, 3.956, 7.51], [7.846, 10.37, 9.921], [2.795, 9.296, 5.856], [7.392, 2.757, 11.701], [5.598, 9.187, 6.436], [9.358, 8.731, 11.49], [0.24, 7.899, 5.99], [0.221, 9.62, 11.652], [7.715, 3.09, 24.556], [8.506, 2.923, 16.142], [2.203, 6.511, 22.435], [6.327, 8.352, 22.751], [7.714, 10.092, 24.556], [3.876, 1.337, 25.053], [6.07, 6.663, 20.888], [1.211, 6.586, 26.148], [7.758, 1.339, 26.513], [10.243, 6.588, 24.754], [10.242, 3.088, 24.756], [7.384, 3.162, 22.453], [2.505, 4.836, 26.524], [1.211, 3.086, 26.148], [0.841, 6.396, 20.85], [6.357, 1.395, 22.354], [8.844, 1.303, 22.942], [7.758, 4.838, 26.511], [6.465, 3.085, 26.143], [1.098, 8.238, 22.593], [9.128, 4.837, 25.04], [2.25, 2.98, 22.449], [4.902, 4.949, 21.22], [7.369, 10.146, 22.412], [0.065, 1.336, 26.569], [0.761, 3.042, 20.928], [3.028, 9.657, 20.66], [5.319, 1.335, 26.574], [3.348, 3.511, 20.752], [0.903, 8.545, 19.023], [1.211, 10.085, 26.149], [0.064, 4.838, 26.57], [2.465, 6.59, 24.567], [3.661, 4.8, 22.896], [10.141, 4.76, 21.365], [8.873, 4.835, 22.964], [6.254, 1.313, 20.115], [10.241, 10.086, 24.757], [4.066, 2.939, 16.916], [3.43, 1.281, 22.866], [4.989, 10.086, 24.761], [6.465, 6.585, 26.142], [2.506, 1.34, 26.525], [5.318, 8.335, 26.574], [4.85, 8.26, 21.339], [9.128, 1.337, 25.041], [1.245, 0.883, 18.976], [2.463, 3.091, 24.565], [7.716, 6.59, 24.555], [7.492, 6.625, 22.414], [6.061, 3.281, 20.78], [2.506, 8.339, 26.522], [3.878, 8.336, 25.051], [8.86, 8.455, 22.653], [10.173, 8.07, 21.04], [5.318, 4.836, 26.573], [7.757, 8.338, 26.51], [8.873, 6.405, 20.984], [2.053, 10.132, 22.532], [9.993, 1.443, 21.273], [0.064, 8.335, 26.57], [4.989, 3.086, 24.761], [1.996, 3.437, 18.465], [6.465, 10.085, 26.143], [9.129, 8.336, 25.04], [5.779, 9.97, 20.878], [8.775, 3.18, 20.992], [3.612, 8.416, 22.922], [4.99, 6.585, 24.759], [3.876, 4.836, 25.052], [2.463, 10.092, 24.566], [1.102, 4.771, 22.779], [4.457, 6.172, 15.661], [3.58, 6.612, 20.978], [0.396, 10.084, 21.056], [8.924, 0.895, 12.618], [8.7, 8.614, 19.574], [6.335, 4.667, 16.471], [1.492, 4.131, 12.204], [5.786, 3.074, 14.547], [3.418, 2.041, 16.226], [3.062, 9.762, 17.894], [4.554, 4.688, 18.901], [10.229, 0.475, 12.452], [1.984, 9.875, 19.174], [7.581, 3.689, 17.304], [8.167, 0.525, 20.619], [6.338, 4.912, 22.704], [6.59, 10.382, 18.452], [9.274, 0.208, 17.754], [1.576, 8.966, 12.225], [4.285, 9.062, 15.372], [5.351, 4.692, 14.697], [7.859, 0.029, 12.519], [3.591, 3.241, 18.891], [2.353, 7.465, 16.754], [4.851, 7.771, 17.909], [6.436, 5.58, 13.823], [0.957, 1.351, 22.749], [7.908, 8.511, 16.92], [6.916, 2.476, 18.368], [3.985, 7.676, 16.463], [8.12, 9.566, 18.2], [2.79, 1.218, 15.576]]}, "structure_after_r2SCAN": {"cell_angstrom": [10.5, 10.5, 32.0], "elements": "O O O O O O Si O Si Si Si O O O O O Si Si Si O O O O O O Si Si Si O O O Si O O O O Si O O O O Si O O O O Si Si O O Si Si O O Si O O O O O Si Si Si Si O O O Si O O O Si O O Hf O O Hf O Hf O O O Hf O Hf O O O O Hf O Hf Hf Hf Hf O O O O O O Hf O O O Hf O Hf O O O O Hf O O Hf Hf O O O Hf O O Hf O Hf O O O Hf Hf O O O Hf Hf O O O O Hf O O O O O B O O O O B O O O Tc Tc O O O O O O Tc O Tc O O O O O O Tc Tc O", "tags": "10111001101101000101001001100010000101111001000010001111001111100101010121112212222122111221211121121122211112112222121221122112211122122111222111111111111111111111111111111111", "positions_angstrom": [[7.859, 2.488, 10.185], [5.072, 6.774, 6.724], [5.541, 6.155, 10.23], [7.568, 4.398, 11.76], [1.864, 6.564, 12.745], [7.881, 7.636, 6.386], [1.552, 8.604, 6.729], [6.605, 8.484, 11.143], [3.973, 5.888, 10.037], [4.148, 9.952, 6.562], [7.864, 9.475, 11.284], [3.268, 7.27, 10.593], [2.979, 3.093, 6.631], [3.342, 2.372, 12.365], [3.766, 5.393, 8.454], [9.77, 1.144, 8.818], [4.413, 2.364, 6.862], [4.782, 9.27, 13.748], [8.202, 1.289, 9.222], [3.635, 4.616, 10.966], [1.189, 4.68, 8.213], [5.832, 3.13, 6.554], [8.368, 5.92, 18.365], [2.469, 7.542, 7.594], [9.342, 5.638, 5.666], [0.83, 5.651, 11.907], [4.515, 1.352, 11.921], [9.357, 4.074, 6.112], [6.7, 7.83, 8.578], [0.802, 9.751, 7.593], [0.993, 6.293, 10.373], [0.252, 5.694, 9.074], [4.373, 0.968, 6.014], [9.897, 6.681, 8.073], [2.63, 5.498, 6.131], [8.072, 6.562, 10.39], [3.447, 0.871, 9.016], [8.504, 2.191, 12.732], [0.674, 9.908, 10.156], [5.872, 2.261, 11.836], [9.77, 5.714, 12.287], [7.42, 2.819, 6.834], [1.883, 1.278, 8.832], [3.6, 2.856, 18.49], [0.444, 3.66, 6.024], [4.423, 2.023, 8.451], [1.805, 4.212, 6.756], [0.62, 0.262, 8.832], [6.081, 8.612, 14.271], [3.784, 10.035, 8.154], [9.432, 7.019, 6.533], [6.34, 7.835, 7.001], [4.764, 0.22, 13.027], [9.682, 4.704, 9.89], [6.676, 7.256, 10.078], [3.655, 4.629, 13.636], [8.34, 2.939, 5.426], [7.462, 1.465, 7.768], [3.895, 8.255, 12.867], [3.969, 0.66, 10.548], [3.0, 3.922, 12.28], [8.739, 5.294, 11.085], [2.634, 7.804, 12.021], [3.541, 6.37, 7.179], [8.438, 3.956, 7.51], [7.815, 10.384, 9.928], [2.795, 9.296, 5.856], [7.387, 2.798, 11.701], [5.598, 9.187, 6.436], [9.312, 8.731, 11.468], [0.24, 7.899, 5.99], [0.162, 9.629, 11.642], [6.74, 4.3, 23.975], [8.615, 4.262, 16.192], [1.24, 7.71, 21.835], [5.373, 9.557, 22.202], [6.739, 11.302, 23.976], [2.901, 2.547, 24.473], [5.159, 7.861, 20.344], [0.235, 7.796, 25.568], [6.783, 2.549, 25.933], [9.267, 7.798, 24.174], [9.266, 4.298, 24.176], [6.423, 4.384, 21.91], [1.53, 6.046, 25.944], [0.236, 4.296, 25.568], [-0.09, 7.61, 20.236], [5.452, 2.596, 21.707], [7.886, 2.478, 22.392], [6.783, 6.048, 25.931], [5.49, 4.295, 25.562], [0.153, 9.453, 21.988], [8.153, 6.047, 24.46], [1.262, 4.184, 21.873], [4.003, 6.187, 20.673], [6.442, 11.316, 21.86], [-0.911, 2.546, 25.988], [-0.178, 4.199, 20.319], [2.186, 10.843, 20.112], [4.343, 2.545, 25.994], [2.394, 4.693, 20.047], [0.042, 9.702, 18.445], [0.236, 11.295, 25.568], [-0.911, 6.047, 25.99], [1.489, 7.8, 23.987], [2.683, 5.962, 22.278], [9.165, 5.962, 20.682], [7.91, 6.054, 22.351], [5.476, 2.504, 19.55], [9.266, 11.296, 24.177], [3.838, 4.178, 16.239], [2.48, 2.512, 22.244], [4.014, 11.296, 24.181], [5.49, 7.795, 25.562], [1.53, 2.55, 25.945], [4.342, 9.545, 25.993], [3.935, 9.482, 20.767], [8.153, 2.547, 24.461], [0.676, 1.964, 18.184], [1.488, 4.301, 23.985], [6.74, 7.8, 23.975], [6.571, 7.846, 21.85], [5.093, 4.496, 20.183], [1.531, 9.548, 25.942], [2.902, 9.546, 24.471], [7.92, 9.692, 22.054], [9.276, 9.292, 20.42], [4.343, 6.046, 25.993], [6.782, 9.548, 25.93], [7.947, 7.665, 20.424], [1.133, 11.342, 21.937], [9.067, 2.616, 20.749], [-0.912, 9.545, 25.99], [4.014, 4.296, 24.181], [1.464, 4.543, 17.497], [5.49, 11.295, 25.563], [8.153, 9.546, 24.46], [4.909, 11.157, 20.257], [7.809, 4.32, 20.482], [2.666, 9.633, 22.34], [4.014, 7.795, 24.179], [2.901, 6.046, 24.472], [1.488, 11.302, 23.986], [0.122, 5.971, 22.133], [4.025, 6.757, 15.569], [2.659, 7.813, 20.403], [-0.438, 11.334, 20.414], [8.849, 0.873, 12.637], [7.848, 9.803, 18.915], [6.344, 5.908, 16.281], [1.403, 4.151, 12.17], [6.108, 3.902, 14.666], [3.266, 3.076, 15.77], [2.42, 10.583, 17.406], [3.796, 5.933, 18.261], [10.157, 0.465, 12.456], [1.246, 10.934, 18.541], [7.5, 4.961, 17.225], [7.312, 1.627, 20.075], [5.37, 6.13, 22.161], [5.84, 11.709, 17.823], [8.6, 1.691, 17.532], [1.5, 8.961, 12.224], [3.712, 9.487, 15.097], [5.059, 5.233, 14.671], [7.792, -0.008, 12.539], [2.883, 4.469, 18.334], [1.942, 7.993, 16.799], [4.449, 8.66, 17.715], [5.673, 6.306, 13.517], [0.002, 2.554, 22.23], [7.427, 10.147, 16.198], [6.628, 3.714, 18.054], [3.535, 8.242, 16.356], [7.433, 10.974, 17.656], [2.705, 2.032, 15.377]]}, "run_times": ["melt and quench of 2 cells with the learned potential PET-MAD, 64 runs (176 atoms): 3,810 to 7,221 s each on 4 vCPUs (AMD EPYC).", "r²SCAN relaxation, 127 runs (176 atoms): 197 to 989 s each on 16 vCPUs (AMD EPYC, Intel Xeon).", "HSE06 single point, 3 runs (176 atoms): 1,290 to 1,454 s each on 16 vCPUs (AMD EPYC, Intel Xeon)."]}